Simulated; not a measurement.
{"formula": "HfPt9Sn2", "space_group": "P4/mmm", "property": "plasma frequency and Fermi velocity", "method": {"name": "r²SCAN", "program": "The DFT code and BoltzTraP2 26.3.1", "known_error": "In our tests on 28 metals, its plasma frequencies missed the measured ones by 13% in the median and were mostly too high, most of all in the magnets Fe and FeSn, at 1.7 and 2.6 times the measured."}, "notes": ["BoltzTraP2 interpolated the bands from 115 irreducible k-points. The sums over the Fermi surface are at 300 K, without spin–orbit coupling. The plasma frequency is Drude's, unscreened. All electrons are taken to have one mean free path λ, which isn't calculated. Correlations that make electrons heavier are left out."], "values": {"plasma_frequency_eV": 2.01, "rms_fermi_velocity_1e5_m_per_s": 2.99, "resistivity_times_mean_free_path_1e-16_ohm_m2": 38.9, "lowest_plasma_frequency_eV": 1.74, "highest_plasma_frequency_eV": 2.13, "resistivity_times_mean_free_path_along_best_axis_1e-16_ohm_m2": 34.9, "resistivity_times_mean_free_path_along_worst_axis_1e-16_ohm_m2": 50.3}, "structure": {"cell": {"a": 4.016, "c": 12.085}, "sites": [["Hf", "1a", 0, 0, 0], ["Pt", "1c", 0.5, 0.5, 0], ["Pt", "2e", 0, 0.5, 0.5], ["Pt", "2h", 0.5, 0.5, 0.3325], ["Pt", "4i", 0, 0.5, 0.1627], ["Sn", "2g", 0, 0, 0.3332]], "relaxed_in": "r²SCAN", "starting_structure": "a calculated one from the Alexandria database"}, "ground_state": {"method": "r²SCAN", "program": "dft", "energy_above_hull_meV_per_atom": 0, "magnetic_order": "none"}, "notes_on_the_results": {"notes": ["The plasma frequency is 2.13 eV in the ab plane and 1.74 along c, with a root mean square of 2.01. On their own k-mesh, these sums have 0.28 states per eV and atom at the Fermi level.", "The resistivity times λ is 34.9 × 10⁻¹⁶ Ω m² in the ab plane and 50.3 along c, with a harmonic mean of 38.9."]}, "run_times": {"this_property": ["r²SCAN single point with band energies (12 atoms, 256 k-points, bands at 50 k-points): 24 s on 4 vCPUs (AMD EPYC).", "r²SCAN single point with band energies, 2 runs (12 atoms, 256 k-points): 14 s (bands at 115 k-points) and 25 s (bands at 320 k-points) on 16 vCPUs (AMD EPYC).", "BoltzTraP2, band interpolation and Boltzmann transport, 2 runs (12 atoms, 10 bands): 3 s (115 irreducible k-points) and 4 s (50 irreducible k-points) on 4 vCPUs (AMD EPYC).", "Together these used 12 vCPU-minutes."]}}